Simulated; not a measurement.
{"formula": "BiScS2", "space_group": "R-3m", "property": "optical response and colour of a metal", "method": {"name": "r²SCAN", "program": "dft", "known_error": "In our tests on 21 metals, its reflectance near 633 nm missed the measured one by 4 percentage points in the median, but by 19 to 28 in copper, TiN and AuAl₂, and in an earlier test by 38 in VN."}, "notes": ["The spectrum is that of independent particles, without local fields or spin–orbit coupling. The free electrons' damping isn't calculated, but taken as 0.1 eV. The transitions between bands are smeared by 0.1 eV, and their lifetimes, which would smooth peaks and dips, are left out.", "A reflectance is a flat surface's at normal incidence, and the colour is that of its mirror reflection in daylight. They and ε are means over polarisations. The film is free-standing and has that mean ε, and the sunlight is AM1.5G. The sphere is far smaller than the wavelength, and a value for a range is a mean over photon energy. The dip is the lowest clear local minimum from 390 to 750 nm, and its place is only rough.", "The lowest plasmon is taken as the first energy at which ε₁ rises through zero with an ε₂ under 2, or under 5 if that zero is sharp. The strongest peak of energy loss can lie far higher."], "structure": {"cell": {"a": 3.682, "c": 25.255}, "sites": [["Bi", "3a", 0, 0, 0], ["Sc", "3b", 0, 0, 0.5], ["S", "6c", 0, 0, 0.1101]], "relaxed_in": "r²SCAN", "starting_structure": "a calculated one from the Alexandria database"}, "values": {"unscreened_plasma_energy_of_free_electrons_eV": 4.42, "least_unscreened_plasma_energy_over_polarisations_eV": 0.64, "polarisation_of_plasmon_and_onset": "across c", "lowest_plasmon_eV": 7.32, "interband_onset_eV": 1.32, "reflectance_percent": {"450 nm": 28, "550 nm": 42, "633 nm": 33, "650 nm": 32}, "permittivity_at_633_nm": {"ε1": 9.6, "ε2": 6.3}, "dip_in_reflectance": {"wavelength_nm": 740, "reflectance_percent": 26}, "interband_ε2": {"0.5 eV": 0.0, "0.75 eV": 0.0, "1 eV": 0.37, "1.25 eV": 1.3, "1.5 eV": 2.5, "2 eV": 6.7, "3 eV": 11, "5 eV": 6.6}, "colour_CIELAB": {"L*": 68, "a*": -8, "b*": 11, "C*": 14}, "sunlight_absorbed_by_an_opaque_piece_percent": 54, "daylight_through_a_10_nm_film_percent": 40, "width_of_hyperbolic_range_eV": 1.12, "absorption_of_a_small_sphere_in_water_um2_per_um3": {"400 to 700 nm": 15, "700 to 1350 nm": 14}, "mean_interband_ε2_from_800_to_2500_nm": 0.8}, "ground_state": {"method": "r²SCAN", "program": "dft", "energy_above_hull_meV_per_atom": 50, "magnetic_order": "none"}, "notes_on_the_results": {"notes": ["The free electrons' plasma energy is 4.42 eV (5.4 across c and 0.6 along c). The plasmon is given for light polarised across c, where the crystal conducts best. That polarisation's ε₁ first rises through zero at 1.57 eV, but with an ε₂ of 3.4 that is too damped to count as a plasmon. With such a loss a zero counts only if its width is under a fifth of its energy, and this one's width is 0.43 eV. The lowest zero that is sharp, or has little loss, is the plasmon at 7.32 eV. By axis, the lowest plasmons are: 7.32 eV (a zero at 1.57 eV is too damped) across c and 7.39 eV (a zero at 0.15 eV is too damped) along c.", "Up to 8 eV, the mean ε₂ of the transitions between bands has local peaks of 12 at 2.2 eV and 12 at 3.2 eV. For light polarised across c, the ε₂ of the transitions between bands first reaches 1 at 1.32 eV. A clear window, in which it stays under 1 just above the plasmon, is looked for only where the plasmon lies under 5 eV.", "At 633 nm, by axis, ε is 4.3 + 6.8i across c and 20 + 5.3i along c. Depending on the polarisation, it reflects 29% across c and 41% along c, a contrast of 12 points.", "Between 0.5 and 5 eV, a small sphere of it in water absorbs with its most prominent peak at 1.38 eV, where its cross-section for each volume is 40 μm² per μm³ and ε is −3.8 + 2.5i for the polarisation that absorbs most. By 5 eV that cross-section has risen further, to 50. The sphere's plasmon needs ε₁ near −3.5 and a small ε₂.", "From 0.3 eV, the lowest energy that is looked at, to 1.42 eV the crystal is hyperbolic: ε₁ is negative for one polarisation and positive for another, and in both larger in size than ε₂. The loss matters least at 0.92 eV, where ε is −25 + 3.7i across c and 15 + 0.36i along c. Its upper end is set by the negative ε₁, and just beyond it ε is −2.6 + 2.7i across c."]}, "run_times": {"this_property": ["r²SCAN single point with independent-particle optics (4 atoms, 722 k-points, 34 empty bands): 21 min on 4 vCPUs (AMD EPYC)."]}}